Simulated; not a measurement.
{"formula": "Cu2CdSnSe3S", "space_group": "Cm", "property": "band gap", "method": {"name": "HSE06, without phonons or spin–orbit coupling, but for the values that name the coupling", "program": "dft", "known_error": "In our tests on 80 compounds of Cu or Ag, HSE06 missed the measured gap by 0.35 eV on average, and was usually too narrow."}, "notes": ["The change that spin–orbit coupling makes to the gap is from HSE06 made self-consistent with it."], "values": {"band_gap_eV": 0.74, "gap_type": "direct", "valence_top_at": "Γ", "conduction_bottom_at": "Γ", "least_direct_gap_eV": 0.74, "band_gap_with_spin_orbit_eV": 0.68, "least_direct_gap_with_spin_orbit_eV": 0.68}, "structure": {"cell": {"a": 8.172, "b": 8.185, "c": 6.962, "beta": 125.59}, "sites": [["Cu", "4b", 0, 0.2357, 0], ["Cd", "2a", 0.4854, 0, 0.4789], ["Sn", "2a", 0.9977, 0, 0.4849], ["Se", "2a", 0.6104, 0, 0.2018], ["Se", "4b", 0.1355, 0.2452, 0.7686], ["S", "2a", 0.0995, 0, 0.2129]], "relaxed_in": "r²SCAN", "starting_structure": "a calculated one from the Open Quantum Materials Database"}, "ground_state": {"method": "r²SCAN", "program": "dft", "energy_above_hull_meV_per_atom": 13, "band_gap_eV": 0.07, "band_gap_with_spin_orbit_eV": 0.0, "magnetic_order": "none"}, "run_times": {"this_property": ["HSE06 single point with band energies, 6 runs (8 atoms): from 20 s (45 k-points, bands at 2 k-points) to 50 s (75 k-points, bands at 5 k-points) on 16 vCPUs (AMD EPYC), summing to 3.0 min.", "HSE06 single point, 3 runs (8 atoms): from 32 s (45 k-points) to 72 s (75 k-points) on 16 vCPUs, summing to 2.5 min.", "HSE06+SOC single point (8 atoms, 60 k-points): 1.9 min on 16 vCPUs (AMD EPYC).", "HSE06+SOC single point with band energies (8 atoms, 60 k-points, bands at 5 k-points): 3.5 min on 32 vCPUs (Intel Xeon).", "Together these used 3.8 vCPU-hours."]}}